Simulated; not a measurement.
{"formula": "BaPt3P2", "space_group": "C2/m", "property": "band gap under pressure", "method": {"name": "r²SCAN, from cells of slightly less and more volume with the shape and atoms relaxed, at 0 K", "program": "dft", "known_error": "In our tests of r²SCAN on nine mostly stiff crystals without moments, the gap's dE/d ln V was on average 1.0 eV from the measured one and its dE/dP 7 meV per GPa, though a soft crystal's error per GPa can be many times that."}, "notes": ["The remaining notes are on the crystal's structure and ground state.", "The ground state's two gaps alone don't show whether spin–orbit coupling has inverted the bands."], "caution": "Some of these results are doubtful; see the notes after them.", "structure": {"cell": {"a": 12.245, "b": 4.625, "c": 4.607, "beta": 111.21}, "sites": [["Ba", "2a", 0, 0, 0], ["Pt", "2d", 0, 0.5, 0.5], ["Pt", "4i", 0.2435, 0, 0.6759], ["P", "4i", 0.2997, 0, 0.2249]], "relaxed_in": "r²SCAN", "starting_structure": "a calculated one from the Alexandria database"}, "values": {"gap_slope_with_pressure_meV_per_GPa": null, "gap_slope_with_log_volume_eV": null, "least_direct_gap_slope_with_log_volume_eV": null, "hydrostatic_bulk_modulus_GPa": 103}, "ground_state": {"method": "r²SCAN", "program": "dft", "energy_above_hull_meV_per_atom": 0, "band_gap_eV": 0.07, "band_gap_with_spin_orbit_eV": 0.06, "magnetic_order": "none"}, "notes_on_the_results": {"notes": ["With 1% less and more volume (steps of 0.01 in ln V), and the shape and atoms relaxed, the pressure changes by +1.05 and −1.02 GPa, which is a bulk modulus of 103 GPa. Each 1% of volume changes a by 0.86%, b by 0.27% and c by 0.17%, and the angles too.", "The r²SCAN gap falls under 0.05 eV, which counts as none, when squeezed, so no slope is given. From the squeezed cell to the stretched one, the conduction bands begin 0.038, 0.075 and 0.110 eV above the top of the valence bands.", "Spin–orbit coupling may invert the bands, and these values, which leave it out, could then be far off.", "The remaining notes are on the crystal's structure and ground state.", "In r²SCAN, a gap as narrow as this crystal's is often half the real one, or less."]}, "run_times": {"this_property": ["r²SCAN relaxation in a fixed cell, 9 runs (6 atoms, 768 k-points): from 12 s (2 steps) to 45 s (5 steps) on 16 vCPUs (AMD EPYC), summing to 3.3 min.", "r²SCAN single point with band energies, 3 runs (6 atoms): from 9 s (200 k-points, bands at 261 k-points) to 15 s (392 k-points, bands at 432 k-points) on 16 vCPUs (AMD EPYC), summing to 37 s.", "Together these used 62 vCPU-minutes."]}}